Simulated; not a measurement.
{"formula": "Sr2MnAsO6", "space_group": "I4/m", "property": "magnetic ordering temperature, exchange couplings and magnons", "method": {"name": "r²SCAN+U (U = 1.7 eV on Mn) fit to collinear orders' energies, with a classical Monte Carlo", "program": "The DFT code and UppASD 6.0.2", "known_error": "On oxides and fluorides with a U it was mostly too low, and came within a quarter of the measured ordering temperature for 7 of 9 in our first test but only 1 of 11 in a second, where it gave 0.1 to 2 times the measured one, and it was far too high for a ferromagnetic iodide."}, "notes": ["The couplings are from the energies of collinear orders, with the relaxed crystal held. 18 runs were made, in cells of up to 40 atoms. The k-meshes have 48 to 96 points.", "The Curie–Weiss temperature is much rougher than an ordering temperature, and can have the wrong sign where couplings compete.", "A coupling's neighbours are the number of such pairs that an atom of its first site has, on average.", "With the same couplings, quantum spins S would have mean-field and Curie–Weiss temperatures (S + 1)/S times as large as these classical ones.", "With a U the couplings and magnons may still be too strong. Classical spins order too low, which can hide that in the temperature.", "The remaining notes are on the crystal's structure and ground state.", "In our tests on oxides, the gap in r²SCAN with a U missed measured ones by 0.5 eV on average, and was about as often too wide as too narrow.", "r²SCAN+U can choose the wrong magnetic order, or give one to a crystal that really has none."], "caution": "Some of these results are doubtful; see the notes after them.", "values": {"curie_temperature_K": 70, "mean_field_temperature_K": 89, "curie_weiss_temperature_K": 89, "model_keeps_the_order": true, "magnon_bandwidth_meV": 20, "spin_wave_stiffness_meV_Å2": 56, "exchange_stiffness_pJ_per_m": 0.79, "mean_spins_with_what_they_induce_μB": {"Mn": 4.0}, "chief_couplings": [{"pair": "Mn–Mn", "distance_Å": 5.34, "neighbours": 4, "J_meV": 0.87}, {"pair": "Mn–Mn", "distance_Å": 5.52, "neighbours": 8, "J_meV": 2.45}]}, "structure": {"cell": {"a": 5.341, "c": 8.052}, "sites": [["Sr", "4d", 0, 0.5, 0.25], ["Mn", "2a", 0, 0, 0], ["As", "2b", 0, 0, 0.5], ["O", "4e", 0, 0, 0.2766], ["O", "8h", 0.2251, 0.2824, 0]], "relaxed_in": "r²SCAN+U (U = 1.7 eV on Mn)", "starting_structure": "a calculated one from the Alexandria database"}, "ground_state": {"method": "r²SCAN+U", "program": "dft", "energy_above_hull_meV_per_atom": 99, "magnetic_order": "ferromagnetic"}, "notes_on_the_results": {"notes": ["They are fitted to E = −Σ J e·e over pairs of unit vectors, so a positive J favours parallel spins. There are 6 couplings, out to 9.4 Å, which take in those of longer bonds. Of the couplings, 4 are too small to tell from none, and taken as none. The fit misses the energies by 0.45 meV per spin, where those energies span 20 meV per spin. So large a misfit could hide weak couplings that matter, so the results are rough.", "All of one atom's couplings add up to: Mn +23.1 meV.", "In the model this order is stable against every small turn, so no spiral, canting or other order lies lower.", "The magnons are from linear spin-wave theory without anisotropy. Their stiffness is the geometric mean of three principal values that run from 47 to 79 meV Å².", "The remaining notes are on the crystal's structure and ground state.", "The gap depends on the magnetic order: on the k-points of the final runs in r²SCAN+U, an order with opposed spins at +11.3 meV per Mn has a gap about 0.5 eV wider than the given order's."]}, "run_times": {"this_property": ["r²SCAN+U single point, 2 runs (20 atoms, 96 k-points, spin-polarised): 21 to 24 s each on 4 vCPUs (AMD EPYC).", "r²SCAN+U single point, 16 runs (spin-polarised): from 12 s (20 atoms, 96 k-points) to 40 s (40 atoms, 48 k-points) on 16 vCPUs (AMD EPYC), summing to 6.0 min.", "UppASD, classical Heisenberg Monte Carlo temperature scan with the model's ground state and spin waves (1 spin and 6 couplings per cell, supercells of some thousands of spins): 18 s on 16 vCPUs (AMD EPYC).", "Together these used 1.7 vCPU-hours."]}}